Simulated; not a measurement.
{"formula": "ZrIr4Ga3", "space_group": "P4/mmm", "property": "Mössbauer parameters", "of": {"nucleus": "193Ir"}, "method": {"name": "r²SCAN", "program": "dft", "known_error": "These runs use's own PAW data, which differ from the ground state's."}, "notes": ["Spin–orbit coupling is left out, which can move the gradients at and beside Ir. In our tests it moved some heavy elements' by next to nothing, and Bi's in Bi₂Se₃ by over half."], "structure": {"cell": {"a": 4.161, "c": 6.848}, "sites": [["Zr", "1a", 0, 0, 0], ["Ir", "4i", 0, 0.5, 0.2685], ["Ga", "1b", 0, 0, 0.5], ["Ga", "1c", 0.5, 0.5, 0], ["Ga", "1d", 0.5, 0.5, 0.5]], "relaxed_in": "r²SCAN", "starting_structure": "a calculated one from the Alexandria database"}, "values": {"sites": {"Ir": {"isomer_shift_mm_per_s": -0.46, "quadrupole_splitting_mm_per_s": 1.71, "Vzz_1e21_V_per_m2": 10.6, "asymmetry": 0.55, "Vzz_axis": "along c"}}}, "ground_state": {"method": "r²SCAN", "program": "dft", "energy_above_hull_meV_per_atom": 43, "magnetic_order": "none"}, "notes_on_the_results": {"notes": ["The parameters are for atoms at rest. Velocities are for the γ ray of 73 keV. The splitting has the sign of eQVzz, for the ground level's tabulated quadrupole moment Q of +751 mb (Stone, IAEA, INDC(NDS)-0833, 2021).", "By Löwdin's projections in the DFT code, Ir's d orbitals hold 8.10 electrons, and dxy + dx²−y² − (dxz + dyz)/2 − dz² is −0.08, with z along the axis of Vzz. These counts move charge from anions to cations, so they compare only between sites with like neighbours, and to about 0.03 electron. A positive imbalance makes Vzz more positive, but uneven p orbitals, which aren't counted, often outweigh it.", "The isomer shift is against Ir metal, from the density at the nucleus by a straight line that is fitted to the measured shifts of 7 sites. So few sites make the known error itself unsure, and five of them are complex ions, which we calculated in salts of our own choice."]}, "run_times": {"this_property": ["r²SCAN single point with electric field gradients (8 atoms, 3,200 k-points): 1.8 min on 4 vCPUs (Intel Xeon).", "r²SCAN single point with electric field gradients on a coarser k-mesh as a check (8 atoms, 1,536 k-points): 41 s on 4 vCPUs (Intel Xeon).", "r²SCAN single point (8 atoms, 720 k-points): 22 s on 4 vCPUs (AMD EPYC).", "Together these used 11 vCPU-minutes."]}}